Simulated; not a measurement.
{"material": "amorphous Zr₃₅Ta₂₈Nb₂₇Ge₁₀ oxide", "family": "optical oxide films and glasses", "design": {"base": "Zr", "second": "Ge", "second_percent": 10, "third": "Ta", "third_percent": 28, "fourth": "Nb", "fourth_percent": 27}, "nominal_atomic_percent": {"Ge": 3.05, "Nb": 8.24, "O": 69.47, "Ta": 8.55, "Zr": 10.69}, "method": "One cell of this glass, which learned potentials quenched from the melt and DFT then relaxed. One cell's values scatter about the glass's. Springs kept the hot anions from pairing. So fast a quench leaves more disorder than a real glass has, and the composition may really crystallise or unmix. VASP then calculated the cells in r²SCAN+rVV10 at one k-point, without spin. A cell counts as relaxed if no force is over 0.15 eV/Å. A learned potential proposes how the ions follow a strain or a field, and directions in which it slides are pinned. That can leave one cell's modulus a fifth too high. The moduli are Voigt's averages, an upper bound. Neighbours are counted within 1.32 times the cation's usual distance to its three nearest anions, and their means are over the cations. The mean bond length averages each kind of bond's median. The formation energy is from the elements' crystals and molecules, whose runs had their own cutoff and k-meshes, with no correction. The electrons' responses are plain r²SCAN's. The spectrum is of independent electrons on a finer mesh, with the empty bands raised by HSE06's shift. Tauc's line is fitted where α is 30,000 to 200,000 per cm, and no gap is given where it ends well below the cells' lowest transitions. The index is at 633 nm, from ε∞ in a finite field, with that spectrum's dispersion.", "check_against_measurements": {"summary": "Against measurements on dense films and bulk glasses of oxides and oxynitrides, this method's mean error, and its root-mean-square error in a change, were: density 1% low and 5% (45 cases); Young's modulus 18% low and 21% (29 cases); index 1% high and 3% (34 cases); dielectric constant κ 3% low and 37% (76 cases); Tauc gap 13% low and 23% (31 cases, and 1 with no value). Over amorphous materials of all sorts, they were 1% high and 2% for 50 bond lengths, and 1% high and 13% for 53 coordination numbers. No formation energy or thermal conductivity was compared.", "properties": {"density": {"bar": "met", "least_change_taken_as_resolved": "12%"}, "Young's modulus": {"bar": "missed, with an error in a change of 21% (23% among films), against a bar of 11% and 64% for predicting no change", "least_change_taken_as_resolved": "26%"}, "refractive index": {"bar": "missed, with an error in a change of 4.1% among films, against a bar of 3.5% and 19% for predicting no change", "least_change_taken_as_resolved": "7%"}, "dielectric constant κ": {"bar": "missed, with an error in a change of 37% (45% among films), against a bar of 15% and 90% for predicting no change", "least_change_taken_as_resolved": "57%"}, "Tauc gap": {"bar": "missed, with an error in a change of 23%, against a bar of 9% and 39% for predicting no change", "least_change_taken_as_resolved": "26%"}, "mean bond length": {"bar": "missed, with an error in a change of 2.7% among films, against a bar of 2% and 22% for predicting no change", "least_change_taken_as_resolved": "4%"}, "mean coordination number": {"bar": "missed, with an error in a change of 13% (15% among films), against a bar of 10% and 69% for predicting no change", "least_change_taken_as_resolved": "17%"}}}, "known_limit": "In the comparison with measurements, five of nine films with much La or Zr had a calculated κ of 1.6 to 1.8 times the measured one, though two of LaLuO₃ had a third too little. So a rise in κ that comes from adding either may not be real.", "atoms_in_the_cell": {"Ge": 3, "Nb": 8, "O": 68, "Ta": 8, "Zr": 11}, "density_g_per_cm3": 5.866, "youngs_modulus_gpa": 102.39, "mean_coordination": 5.967, "mean_bond_length_angstrom": 2.027, "formation_energy_ev_per_atom": -3.077, "static_dielectric_constant": 20.26, "refractive_index": 2.151, "tauc_gap_ev": 4.416, "bulk_modulus_gpa": 98.56, "shear_modulus_gpa": 38.584, "electronic_dielectric_constant": 4.44, "hse06_gap_between_levels_at_gamma_ev": 4.411, "failures": [], "structure_from_the_learned_potential": {"cubic_cell_side_angstrom": 10.859, "positions_angstrom": {"Ge": [[9.246, 9.173, 1.457], [9.612, 5.758, 6.644], [7.358, 8.939, 4.984]], "Nb": [[7.352, 1.674, 7.791], [3.839, 6.464, 2.631], [7.73, 1.579, 2.68], [5.672, 9.566, 2.351], [4.414, 2.724, 3.922], [9.597, 8.148, 9.242], [7.111, 3.965, 10.183], [0.974, 1.073, 9.535]], "O": [[7.241, 5.263, 3.25], [3.544, 3.808, 9.348], [6.053, 0.53, 2.53], [5.739, 1.314, 6.833], [0.068, 2.002, 5.356], [10.626, 7.083, 10.364], [2.293, 6.798, 6.685], [1.581, 0.449, 3.549], [10.075, 0.837, 8.882], [5.885, 9.901, 5.131], [10.47, 5.759, 2.028], [3.885, 9.464, 2.794], [4.836, 7.796, 9.577], [5.264, 7.279, 1.958], [1.271, 2.564, 8.361], [8.627, 0.668, 4.107], [5.968, 2.88, 8.685], [1.711, 10.444, 1.109], [7.596, 8.384, 9.16], [10.796, 1.402, 0.434], [2.759, 10.04, 5.62], [2.739, 4.288, 7.098], [9.877, 4.728, 4.99], [7.226, 8.87, 3.205], [4.815, 3.732, 5.729], [2.23, 6.258, 9.368], [9.016, 7.036, 3.674], [4.119, 4.759, 3.556], [0.934, 4.306, 10.441], [6.34, 2.689, 3.776], [3.755, 7.128, 4.35], [5.515, 3.59, 0.435], [0.407, 10.665, 6.155], [4.687, 10.744, 8.782], [10.798, 4.877, 7.639], [8.569, 10.806, 1.63], [0.591, 3.112, 2.59], [8.202, 0.029, 7.184], [3.06, 5.139, 1.071], [9.013, 9.46, 5.344], [2.31, 2.876, 4.769], [6.735, 5.396, 9.171], [3.515, 2.505, 2.188], [8.181, 4.916, 0.569], [2.08, 7.265, 2.033], [3.104, 8.868, 7.704], [1.188, 8.477, 4.466], [7.22, 0.299, 9.444], [8.292, 7.712, 1.124], [7.931, 5.116, 6.5], [4.797, 6.23, 7.194], [8.334, 2.747, 9.268], [7.188, 7.421, 5.784], [2.516, 1.969, 10.819], [8.82, 3.039, 3.368], [7.847, 2.229, 0.915], [8.941, 6.73, 8.042], [1.729, 10.479, 9.037], [3.091, 1.31, 6.974], [8.331, 2.322, 6.259], [5.822, 8.893, 7.527], [10.757, 8.753, 8.028], [4.01, 1.123, 4.642], [1.497, 5.304, 4.386], [10.661, 8.734, 2.348], [9.573, 9.63, 10.594], [10.577, 7.064, 5.931], [5.838, 9.575, 0.504]], "Ta": [[3.67, 3.505, 0.346], [5.942, 9.582, 9.428], [8.498, 6.083, 2.103], [1.932, 0.942, 5.441], [1.462, 4.405, 8.573], [3.567, 7.19, 8.338], [0.514, 3.601, 4.327], [9.411, 0.45, 5.797]], "Zr": [[1.541, 1.476, 1.716], [4.576, 10.355, 6.652], [8.902, 0.914, 10.536], [3.432, 5.473, 5.543], [0.081, 6.916, 3.902], [7.757, 4.022, 4.75], [1.88, 9.367, 2.698], [4.29, 2.853, 7.523], [6.825, 6.976, 7.675], [1.33, 8.636, 6.494], [1.074, 6.018, 0.549]]}}, "structure_relaxed_by_dft": {"cubic_cell_side_angstrom": 10.84, "positions_angstrom": {"Ge": [[9.069, 9.1, 1.57], [9.603, 5.753, 6.619], [7.924, 8.495, 4.548]], "Nb": [[7.22, 1.433, 7.822], [3.95, 6.597, 2.584], [7.705, 1.547, 2.577], [5.708, 9.454, 2.607], [4.362, 2.779, 3.798], [9.524, 8.056, 9.285], [7.069, 3.802, 10.123], [0.889, 1.248, 9.449]], "O": [[7.242, 5.296, 3.392], [3.501, 3.732, 9.176], [6.06, 0.461, 2.543], [5.452, 1.04, 7.17], [0.069, 2.008, 5.278], [10.745, 7.065, 10.317], [2.493, 6.987, 6.603], [1.603, 0.453, 3.47], [10.108, 0.556, 8.896], [6.15, 9.07, 4.389], [10.487, 5.738, 2.125], [3.826, 9.295, 2.438], [4.714, 7.653, 9.936], [5.544, 7.283, 2.135], [0.983, 2.733, 8.364], [8.385, 0.751, 4.184], [6.026, 2.987, 8.511], [1.444, 10.512, 0.977], [7.467, 8.288, 9.024], [10.694, 1.701, 0.292], [2.771, 10.081, 5.902], [2.69, 4.356, 6.973], [9.815, 4.653, 5.057], [7.805, 9.117, 2.809], [4.894, 3.787, 5.605], [2.36, 6.249, 9.275], [8.925, 7.096, 3.775], [4.071, 4.861, 3.487], [1.318, 4.296, 10.538], [6.253, 2.731, 3.626], [3.795, 7.209, 4.309], [5.365, 3.588, 0.243], [0.448, 10.704, 6.167], [4.614, 10.58, 9.566], [0.048, 5.04, 7.629], [8.914, 0.196, 1.682], [0.558, 3.196, 2.572], [8.21, 10.746, 7.057], [3.218, 5.34, 1.02], [9.342, 9.467, 5.074], [2.316, 2.95, 4.703], [6.86, 5.358, 9.239], [3.399, 2.645, 2.089], [8.144, 4.698, 0.647], [2.04, 7.27, 2.079], [2.555, 8.818, 8.166], [1.266, 8.552, 4.423], [7.181, 0.18, 9.35], [8.442, 7.395, 1.042], [7.867, 5.167, 6.469], [4.854, 6.112, 7.193], [8.305, 2.559, 9.187], [7.501, 7.708, 6.055], [2.453, 1.972, 10.774], [8.725, 3.085, 3.228], [7.588, 2.146, 0.759], [8.974, 6.611, 8.123], [2.149, 0.173, 8.786], [2.973, 1.582, 6.906], [8.134, 2.269, 6.281], [5.126, 8.729, 7.734], [10.609, 8.79, 8.078], [3.942, 1.169, 4.477], [1.457, 5.403, 4.42], [10.624, 8.641, 2.294], [9.293, 9.516, 10.653], [10.574, 7.095, 5.915], [6.35, 9.386, 0.715]], "Ta": [[3.501, 3.602, 0.261], [5.878, 9.234, 9.779], [8.512, 5.845, 2.08], [1.956, 0.948, 5.36], [1.585, 4.545, 8.528], [3.684, 7.323, 8.284], [0.54, 3.659, 4.326], [9.392, 0.433, 5.721]], "Zr": [[1.418, 1.56, 1.639], [3.817, 10.518, 7.695], [8.84, 0.826, 10.512], [3.468, 5.56, 5.456], [0.113, 7.03, 3.864], [7.682, 3.902, 4.786], [1.798, 9.391, 2.537], [4.351, 2.998, 7.394], [6.848, 6.818, 7.618], [1.193, 8.657, 6.508], [1.149, 6.056, 0.618]]}}, "run_times": ["melt and quench on the learned potential PET-MAD-S 1.6 (with VASP's single points, to correct its pressure), 6 runs (98 to 102 atoms): 5,431 to 7,520 s each on 4 vCPUs (AMD EPYC, Intel Xeon).", "r²SCAN+rVV10 relaxation in VASP, 6 runs (98 to 102 atoms): 598 to 2,929 s each on 16 vCPUs (AMD EPYC, Intel Xeon).", "r²SCAN response to a field in VASP, 4 runs (98 to 102 atoms): 1,475 to 2,967 s each on 16 vCPUs (AMD EPYC, Intel Xeon).", "r²SCAN+rVV10 force constants in VASP, 4 runs (98 to 102 atoms): 800 to 1,332 s each on 16 vCPUs (AMD EPYC, Intel Xeon).", "r²SCAN+rVV10 elastic constants in VASP, 6 runs (98 to 102 atoms): 1,543 to 3,133 s each on 16 vCPUs (AMD EPYC, Intel Xeon).", "HSE06 levels in VASP, 4 runs (98 to 102 atoms): 299 to 340 s each on 16 vCPUs (AMD EPYC, Intel Xeon).", "r²SCAN optical spectrum in VASP, 4 runs (98 to 102 atoms): 615 to 1,963 s each on 16 vCPUs (AMD EPYC, Intel Xeon).", "r²SCAN response to a field in VASP (again, by damped steps, as the Born charges had missed their sum rule) (102 atoms): 6,467 s on 16 vCPUs (AMD EPYC)."]}